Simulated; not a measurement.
{"material": "Sc(0001) on CaMoO₄(112) (scheelite structure)", "family": "metal films on ceramics with which they would react", "design": {"metal": "Sc(0001)", "substrate": "CaMoO4(112)"}, "interface": "Sc(0001) on CaMoO₄(112) (scheelite structure)", "metal_structure": "hcp", "model": "A clean film on a clean face, at 0 K. It is strained to a common cell with at least six of its atoms to a layer, and never to a smaller one or a multiple of that, even where the two lattices match, so it usually meets the face at many different sites. The work of adhesion is the work to part them, or twice the metal's surface energy if that is less. The contact angle follows from it by the Young–Dupré equation.", "method": "r²SCAN+rVV10 with PAW at 450 eV, in the DFT code. The learned potential PET-MAD searched for the face's reconstruction and the film's placing, and DFT relaxed the lowest that it found, with the ceramic's lower half held and the film's outer layers rigid. There is no dipole correction. Each material's crystal and surface energy, and an insulator's band edges, were calculated once beforehand, and aren't among this design's timed runs.", "check_against_measurements": {"summary": "This method failed its check. On 45 pairs that would react, changes in the work of adhesion were 1.3 J/m² from those of liquid drops, mostly read at second hand, where 0.45 was allowed and predicting none gives 0.94. Under half of the large changes had the right sign. The drops' works were divided by 0.78, for temperature. A real drop lies on the products of its reaction, while this film lies on the unreacted crystal. The angle was not scored, and the height and any barrier are unchecked.", "properties": {}}, "warnings": ["A barrier below about 1 eV may be no barrier at all, since r²SCAN's Fermi level stops near its own conduction edge, which lies up to 0.8 eV below HSE06's.", "There is no Hubbard U, and no spin unless the metal is a magnet, so electrons that pass to the oxide's cations are poorly described."], "caution": "Some of these results are doubtful; see the notes after them.", "work_of_adhesion_J_per_m2": 3.0, "work_to_part_J_per_m2": 3.7, "work_to_part_before_sides_relax_J_per_m2": 11.64, "work_to_part_by_PET_MAD_J_per_m2": 3.35, "given_back_as_sides_relax_J_per_m2": {"film": 0.39, "ceramic": 7.55}, "contact_angle_degrees": 0, "metal_surface_energy_J_per_m2": 1.5, "ceramic_surface_energy_mean_of_both_faces_J_per_m2": 0.8, "first_layer_above_highest_ceramic_atom_angstrom": -0.5, "first_layer_to_nearest_ceramic_atom": {"Sc–O": {"least_angstrom": 1.99, "mean_angstrom": 2.14, "film_atoms": 15, "film_atoms_near_the_least": 14, "near_means_within_angstrom": 0.35}, "Sc–Ca": {"least_angstrom": 3.09, "mean_angstrom": 3.49, "film_atoms": 15, "film_atoms_near_the_least": 8, "near_means_within_angstrom": 0.35}, "Sc–Mo": {"least_angstrom": 2.78, "mean_angstrom": 3.32, "film_atoms": 15, "film_atoms_near_the_least": 6, "near_means_within_angstrom": 0.35}}, "in_the_top_angstrom_of_a_cell_of_the_bare_face": "2 O", "area_angstrom2": 148.8, "film_principal_strains": [0.0696, -0.0274], "angle_as_laid_between_film_shortest_in_plane_bond_and_face_shortest_repeat_degrees": 17.3, "k_mesh": [3, 2, 1], "electron_barrier_with_HSE06_edges_eV": 0.69, "ceramic_HSE06_gap_on_its_mesh_eV": 4.86, "barrier_range_over_the_middle_atoms_eV": 3.04, "barrier_definition": "The bulk's HSE06 conduction edge, lined up on the electrostatic potential at the slab's middle atoms, less the slab's r²SCAN+rVV10 Fermi level. The range is the span of those atoms' line-ups. That span is between single sites of a thin, relaxed slab, and isn't the mean's error. In 173 test designs the innermost atoms alone moved the mean by at most about 0.25 eV.", "bulk_HSE06_and_r2SCAN_edges_seconds_on_16_CPUs": 61, "crystals": ["CaMoO₄ is indexed in I41/a, with a = 5.202 Å, c = 11.306 Å, as DFT relaxed it. It started from the Crystallography Open Database's entry 1570754, which PET-MAD relaxed first."], "structure_relaxed_by_PET_MAD": {"cell_angstrom": [[-7.357, 6.744, 0.0], [-7.357, -13.488, 0.0], [0.0, 0.0, 29.396]], "elements": ["O", "O", "O", "O", "O", "O", "O", "O", "O", "O", "O", "O", "Ca", "Ca", "Ca", "Ca", "Ca", "Ca", "Mo", "Mo", "Mo", "Mo", "Mo", "Mo", "O", "O", "O", "O", "O", "O", "O", "O", "O", "O", "O", "O", "O", "O", "O", "O", "O", "O", "O", "O", "O", "O", "O", "O", "Ca", "Ca", "Ca", "Ca", "Ca", "Ca", "Mo", "Mo", "Mo", "Mo", "Mo", "Mo", "O", "O", "O", "O", "O", "O", "O", "O", "O", "O", "O", "O", "O", "O", "O", "O", "O", "O", "O", "O", "O", "O", "O", "O", "Ca", "Ca", "Ca", "Ca", "Ca", "Ca", "Mo", "Mo", "Mo", "Mo", "Mo", "Mo", "O", "O", "O", "O", "O", "O", "O", "O", "O", "O", "O", "O", "Sc", "Sc", "Sc", "Sc", "Sc", "Sc", "Sc", "Sc", "Sc", "Sc", "Sc", "Sc", "Sc", "Sc", "Sc", "Sc", "Sc", "Sc", "Sc", "Sc", "Sc", "Sc", "Sc", "Sc", "Sc", "Sc", "Sc", "Sc", "Sc", "Sc", "Sc", "Sc", "Sc", "Sc", "Sc", "Sc", "Sc", "Sc", "Sc", "Sc", "Sc", "Sc", "Sc", "Sc", "Sc", "Sc", "Sc", "Sc", "Sc", "Sc", "Sc", "Sc", "Sc", "Sc", "Sc", "Sc", "Sc", "Sc", "Sc", "Sc"], "positions_angstrom": [[-9.052, -0.825, 5.5], [-9.052, -7.569, 5.5], [-1.695, -0.825, 5.5], [-8.756, -4.53, 6.372], [-8.756, -11.275, 6.372], [-8.756, 2.214, 6.372], [-6.949, -9.086, 6.59], [-6.949, 4.402, 6.59], [-6.949, -2.342, 6.59], [-13.186, -4.943, 6.787], [-5.829, 1.802, 6.787], [-5.829, -4.943, 6.787], [-5.646, -7.26, 7.315], [-13.003, -7.26, 7.315], [-5.646, -0.516, 7.315], [-10.944, -4.119, 7.288], [-3.587, 2.626, 7.288], [-3.587, -4.119, 7.288], [-9.242, -0.638, 7.173], [-9.242, -7.382, 7.173], [-1.885, -0.638, 7.173], [-7.3, -3.962, 7.171], [-7.3, -10.707, 7.171], [-7.3, 2.782, 7.171], [-10.76, -6.41, 7.366], [-3.403, 0.334, 7.366], [-10.76, 0.334, 7.366], [-9.671, -2.236, 7.869], [-9.671, -8.981, 7.869], [-2.314, -2.236, 7.869], [-7.758, 0.045, 7.966], [-7.758, -6.7, 7.966], [-0.401, 0.045, 7.966], [-5.136, -9.384, 8.541], [-5.136, 4.104, 8.541], [-5.136, -2.64, 8.541], [-7.632, -3.972, 8.938], [-7.632, -10.716, 8.938], [-7.632, 2.772, 8.938], [-12.507, -6.634, 9.483], [-5.15, 0.11, 9.483], [-5.15, -6.634, 9.483], [-10.704, -4.417, 9.581], [-3.348, 2.328, 9.581], [-3.348, -4.417, 9.581], [-9.581, -0.264, 10.025], [-9.581, -7.008, 10.025], [-2.224, -0.264, 10.025], [-9.196, -2.646, 10.274], [-9.196, -9.391, 10.274], [-1.839, -2.646, 10.274], [-7.357, -6.019, 10.274], [-7.357, -12.763, 10.274], [-7.357, 0.726, 10.274], [-5.518, -9.391, 10.274], [-5.518, 4.098, 10.274], [-5.518, -2.646, 10.274], [-11.035, -6.019, 10.274], [-3.678, 0.726, 10.274], [-3.678, -6.019, 10.274], [-6.931, -8.441, 10.988], [-7.009, 4.991, 10.83], [-6.949, -1.669, 10.495], [-13.107, -4.288, 10.9], [-5.758, 2.456, 10.894], [-5.759, -4.292, 11.015], [-11.394, -2.031, 11.069], [-11.466, -8.738, 11.116], [-4.189, -1.965, 11.257], [-8.692, -4.536, 11.776], [-8.539, -11.282, 11.825], [-8.414, 2.127, 11.766], [-11.292, -5.941, 12.041], [-4.034, 0.89, 12.026], [-3.587, -5.982, 12.164], [-8.606, -1.571, 12.5], [-9.162, -8.522, 12.55], [-1.742, -2.068, 12.573], [-14.064, -6.681, 12.708], [-6.326, 0.41, 14.639], [-7.135, -6.426, 13.253], [-5.271, -9.306, 13.731], [-5.698, 4.261, 13.724], [-4.175, -2.098, 15.03], [-13.049, -4.725, 13.151], [-5.959, 2.118, 13.117], [-5.367, -4.968, 13.154], [-10.705, -1.554, 13.192], [-11.199, -7.915, 13.216], [-3.467, -0.894, 13.199], [-8.408, -4.892, 13.486], [-8.66, -10.277, 13.365], [-9.234, 1.604, 13.345], [-7.974, -0.344, 13.694], [-7.163, -8.643, 13.201], [-7.416, 5.23, 13.08], [-9.267, -3.518, 14.636], [-2.472, 3.929, 15.102], [-3.544, -4.669, 14.766], [-9.194, -6.308, 15.025], [-3.459, 0.761, 15.171], [-10.664, -1.396, 15.615], [-6.764, -4.564, 14.965], [-7.568, -11.664, 15.082], [-7.975, 2.872, 14.585], [-8.433, 5.464, 14.943], [-6.553, -1.927, 16.444], [-7.063, -8.419, 15.289], [-13.95, -8.91, 15.58], [-16.262, -6.31, 15.873], [-17.052, -9.713, 15.461], [-17.929, -12.94, 16.11], [-19.799, -15.74, 15.778], [-20.57, -19.07, 16.369], [-18.474, -4.135, 16.086], [-19.736, -7.203, 15.92], [-20.135, -10.273, 15.961], [-21.949, -13.212, 15.695], [-22.742, -16.71, 16.295], [-14.859, -12.001, 16.059], [-23.313, -8.751, 15.892], [-24.877, -11.496, 16.002], [-24.919, -14.491, 16.203], [-14.557, -6.629, 18.814], [-16.898, -4.361, 18.802], [-17.876, -7.532, 18.79], [-18.774, -10.709, 18.818], [-20.0, -13.711, 18.714], [-20.811, -16.997, 18.792], [-19.419, -2.1, 18.572], [-20.31, -5.245, 18.727], [-21.295, -8.382, 18.514], [-22.466, -11.524, 18.711], [-23.295, -14.675, 18.836], [-15.485, -9.812, 18.647], [-16.377, -12.921, 18.839], [-17.549, -16.052, 18.695], [-25.772, -12.489, 18.803], [-13.953, -8.521, 21.303], [-16.405, -6.273, 21.303], [-17.386, -9.42, 21.303], [-18.367, -12.568, 21.303], [-19.348, -15.715, 21.303], [-20.328, -18.862, 21.303], [-18.857, -4.025, 21.303], [-19.838, -7.172, 21.303], [-20.819, -10.32, 21.303], [-21.8, -13.467, 21.303], [-22.781, -16.614, 21.303], [-14.934, -11.668, 21.303], [-23.271, -8.072, 21.303], [-24.252, -11.219, 21.303], [-25.233, -14.366, 21.303], [-14.443, -6.723, 23.896], [-16.895, -4.475, 23.896], [-17.876, -7.622, 23.896], [-18.857, -10.769, 23.896], [-19.838, -13.917, 23.896], [-20.819, -17.064, 23.896], [-19.348, -2.227, 23.896], [-20.329, -5.374, 23.896], [-21.31, -8.521, 23.896], [-22.29, -11.669, 23.896], [-23.271, -14.816, 23.896], [-15.424, -9.87, 23.896], [-16.405, -13.017, 23.896], [-17.386, -16.165, 23.896], [-25.724, -12.568, 23.896]]}, "structure_relaxed_by_DFT": {"cell_angstrom": [[-7.357, 6.744, 0.0], [-7.357, -13.488, 0.0], [0.0, 0.0, 29.396]], "elements": ["O", "O", "O", "O", "O", "O", "O", "O", "O", "O", "O", "O", "Ca", "Ca", "Ca", "Ca", "Ca", "Ca", "Mo", "Mo", "Mo", "Mo", "Mo", "Mo", "O", "O", "O", "O", "O", "O", "O", "O", "O", "O", "O", "O", "O", "O", "O", "O", "O", "O", "O", "O", "O", "O", "O", "O", "Ca", "Ca", "Ca", "Ca", "Ca", "Ca", "Mo", "Mo", "Mo", "Mo", "Mo", "Mo", "O", "O", "O", "O", "O", "O", "O", "O", "O", "O", "O", "O", "O", "O", "O", "O", "O", "O", "O", "O", "O", "O", "O", "O", "Ca", "Ca", "Ca", "Ca", "Ca", "Ca", "Mo", "Mo", "Mo", "Mo", "Mo", "Mo", "O", "O", "O", "O", "O", "O", "O", "O", "O", "O", "O", "O", "Sc", "Sc", "Sc", "Sc", "Sc", "Sc", "Sc", "Sc", "Sc", "Sc", "Sc", "Sc", "Sc", "Sc", "Sc", "Sc", "Sc", "Sc", "Sc", "Sc", "Sc", "Sc", "Sc", "Sc", "Sc", "Sc", "Sc", "Sc", "Sc", "Sc", "Sc", "Sc", "Sc", "Sc", "Sc", "Sc", "Sc", "Sc", "Sc", "Sc", "Sc", "Sc", "Sc", "Sc", "Sc", "Sc", "Sc", "Sc", "Sc", "Sc", "Sc", "Sc", "Sc", "Sc", "Sc", "Sc", "Sc", "Sc", "Sc", "Sc"], "positions_angstrom": [[-9.052, -0.825, 5.5], [-9.052, -7.569, 5.5], [-1.695, -0.825, 5.5], [-8.756, -4.53, 6.372], [-8.756, -11.275, 6.372], [-8.756, 2.214, 6.372], [-6.949, -9.086, 6.59], [-6.949, 4.402, 6.59], [-6.949, -2.342, 6.59], [-13.186, -4.943, 6.787], [-5.829, 1.802, 6.787], [-5.829, -4.943, 6.787], [-5.646, -7.26, 7.315], [-13.003, -7.26, 7.315], [-5.646, -0.516, 7.315], [-10.944, -4.119, 7.288], [-3.587, 2.626, 7.288], [-3.587, -4.119, 7.288], [-9.242, -0.638, 7.173], [-9.242, -7.382, 7.173], [-1.885, -0.638, 7.173], [-7.3, -3.962, 7.171], [-7.3, -10.707, 7.171], [-7.3, 2.782, 7.171], [-10.76, -6.41, 7.366], [-3.403, 0.334, 7.366], [-10.76, 0.334, 7.366], [-9.671, -2.236, 7.869], [-9.671, -8.981, 7.869], [-2.314, -2.236, 7.869], [-7.758, 0.045, 7.966], [-7.758, -6.7, 7.966], [-0.401, 0.045, 7.966], [-5.136, -9.384, 8.541], [-5.136, 4.104, 8.541], [-5.136, -2.64, 8.541], [-7.632, -3.972, 8.938], [-7.632, -10.716, 8.938], [-7.632, 2.772, 8.938], [-12.507, -6.634, 9.483], [-5.15, 0.11, 9.483], [-5.15, -6.634, 9.483], [-10.704, -4.417, 9.581], [-3.348, 2.328, 9.581], [-3.348, -4.417, 9.581], [-9.581, -0.264, 10.025], [-9.581, -7.008, 10.025], [-2.224, -0.264, 10.025], [-9.196, -2.646, 10.274], [-9.196, -9.391, 10.274], [-1.839, -2.646, 10.274], [-7.357, -6.019, 10.274], [-7.357, -12.763, 10.274], [-7.357, 0.726, 10.274], [-5.518, -9.391, 10.274], [-5.518, 4.098, 10.274], [-5.518, -2.646, 10.274], [-11.035, -6.019, 10.274], [-3.678, 0.726, 10.274], [-3.678, -6.019, 10.274], [-6.979, -8.486, 10.868], [-6.985, 5.04, 10.482], [-6.938, -1.648, 10.53], [-13.133, -4.271, 10.918], [-5.812, 2.495, 10.997], [-5.821, -4.268, 11.016], [-11.401, -2.053, 11.082], [-11.514, -8.701, 11.171], [-4.146, -2.019, 11.22], [-8.935, -4.418, 11.928], [-8.619, -11.249, 11.742], [-8.417, 2.082, 11.947], [-11.295, -5.888, 12.024], [-4.011, 0.801, 12.008], [-3.612, -5.828, 12.091], [-8.826, -1.528, 12.421], [-9.266, -8.53, 12.556], [-1.564, -1.703, 12.422], [-13.865, -6.636, 12.473], [-6.627, 0.212, 14.72], [-7.224, -6.538, 12.728], [-5.347, -9.165, 13.667], [-6.129, 4.382, 13.952], [-4.394, -2.418, 14.902], [-13.184, -4.694, 13.189], [-6.512, 2.234, 13.187], [-5.449, -5.169, 13.145], [-10.522, -2.66, 13.124], [-11.384, -7.866, 13.251], [-3.472, -1.046, 13.25], [-8.405, -5.176, 13.478], [-8.953, -10.326, 13.279], [-9.459, 1.496, 13.5], [-8.335, -0.393, 13.78], [-7.347, -8.649, 13.285], [-7.52, 5.693, 13.381], [-9.109, -3.699, 14.647], [-3.102, 4.202, 14.929], [-3.736, -4.988, 14.942], [-9.256, -6.369, 15.211], [-3.679, 0.414, 15.145], [-10.669, -2.186, 16.268], [-6.778, -5.048, 14.996], [-9.101, -11.361, 15.016], [-8.167, 2.617, 14.91], [-8.898, 5.083, 15.015], [-6.596, -2.273, 16.479], [-7.223, -8.299, 15.269], [-14.381, -9.115, 15.78], [-16.328, -6.53, 15.702], [-17.326, -9.985, 15.693], [-17.963, -13.414, 16.045], [-19.999, -15.865, 15.697], [-20.528, -19.334, 16.473], [-18.469, -4.344, 15.739], [-19.893, -7.505, 15.835], [-20.183, -10.636, 15.961], [-22.142, -13.28, 16.192], [-22.875, -16.669, 16.1], [-14.99, -12.274, 16.256], [-23.255, -8.995, 15.969], [-25.011, -11.467, 15.934], [-25.095, -14.519, 16.25], [-14.698, -6.859, 18.801], [-16.988, -4.491, 18.785], [-17.962, -7.753, 18.743], [-18.75, -10.915, 18.791], [-20.16, -13.777, 18.757], [-21.005, -17.149, 18.72], [-19.54, -2.294, 18.638], [-20.324, -5.428, 18.722], [-21.267, -8.536, 18.492], [-22.65, -11.546, 18.844], [-23.391, -14.83, 18.891], [-15.562, -10.026, 18.814], [-16.434, -13.171, 18.892], [-17.853, -16.065, 18.36], [-25.88, -12.622, 18.851], [-14.034, -8.75, 21.336], [-16.486, -6.502, 21.336], [-17.467, -9.649, 21.336], [-18.448, -12.796, 21.336], [-19.428, -15.944, 21.336], [-20.409, -19.091, 21.336], [-18.938, -4.254, 21.336], [-19.919, -7.401, 21.336], [-20.9, -10.548, 21.336], [-21.881, -13.695, 21.336], [-22.862, -16.843, 21.336], [-15.014, -11.897, 21.336], [-23.352, -8.3, 21.336], [-24.333, -11.447, 21.336], [-25.314, -14.595, 21.336], [-14.524, -6.951, 23.928], [-16.976, -4.703, 23.928], [-17.957, -7.85, 23.928], [-18.938, -10.998, 23.928], [-19.919, -14.145, 23.928], [-20.9, -17.292, 23.928], [-19.428, -2.455, 23.928], [-20.409, -5.602, 23.928], [-21.39, -8.75, 23.928], [-22.371, -11.897, 23.928], [-23.352, -15.044, 23.928], [-15.505, -10.098, 23.928], [-16.486, -13.246, 23.928], [-17.467, -16.393, 23.928], [-25.804, -12.796, 23.928]]}, "work_of_adhesion_is_capped": "The calculated work to part is larger than the metal's own work of cohesion, so the work of adhesion is the latter. The work to part is the interface's, and a margin of under about 0.1 J/m² doesn't settle which would break first.", "notes_on_the_results": {"warnings": ["This interface has reacted: the film has pulled 5 O out of place, breaking each one's shortest bond to the ceramic. So these works are not those of an intact interface.", "The ceramic's top, from which the height is taken, is at its highest O, and 1.43 Å above the bare face's. Of the atoms in its outer 1 Å, 13 of 14 O have risen by 0.22 to 2.31 Å. The rest have kept their heights within 0.1 Å.", "The ceramic itself would cleave for less than the work of adhesion, at 1.61 J/m².", "In every placing that PET-MAD tried, some atom left its layer, so this interface is not abrupt.", "By PET-MAD's energies of known phases, these two would react, by 1.18 eV an atom. This is their contact before any new phase has grown."]}, "run_times": ["search of a film's placings with PET-MAD (168 atoms): 579 s on 16 vCPUs (AMD EPYC).", "r²SCAN+rVV10 relaxation of a slab, 8 runs (60 to 168 atoms): 104 to 4,276 s each on 16 vCPUs (AMD EPYC, Intel Xeon).", "r²SCAN+rVV10 levels of a slab (168 atoms): 293 s on 16 vCPUs (Intel Xeon)."]}